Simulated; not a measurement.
{"material": "amorphous SiO₂/largely crystalline HfO₂ with an oxide layer of 50% Al and 50% Sc", "family": "dipole layers between amorphous silica and largely crystalline hafnia", "design": {"dopant": "Sc", "codopant": "Al", "share": 50}, "added_cations_1e14_per_cm2": {"Al": 3.63, "Sc": 3.63}, "method": "Learned potentials made this structure. NEP89 quenched the two films, and PET-MAD relaxed them, and then, with every mass set to 25 u, melted the middle of the stack at 5000 K, held it at 3200 K for 4.5 ps, cooled it to 1400 K in 9 ps and then to 100 K, and relaxed it. r²SCAN at 500 eV (PAW, Γ point, dipole correction) then relaxed it for up to 12 steps, towards 0.12 eV/Å. Atoms tagged 0 stayed where the potentials put them, and those tagged 2 moved as one body. The undoped stacks' and crystalline oxides' values were calculated beforehand in the DFT code, with the same PAW files. A threshold shift is the vacuum step of a blank, which is the same stack with a layer of HfO₂, less this stack's.", "check_against_measurements": "This method missed its check: for six elements, differences between mean shifts were 0.32 V off, where 0.25 was allowed and predicting no change gives 0.44. That supports a large change's direction, and not its size. The other quantities are unchecked. Measured with Al alone, in other stacks: +40 mV for each 10¹⁴/cm² (Suarez-Segovia et al., IEEE Electron Device Letters), and +0.12 V for 0.56 nm of its oxide (Zheng et al., IEEE Transactions on Electron Devices, 2022). Measured with Sc alone, in other stacks: −0.05 V for a whole film of its oxide, with fixed charge taken out (Adachi et al., ECS Transactions 11(4), 157, 2007).", "limits": "There is no silicon channel, gate metal or fixed charge, and the layer was put at the interface by hand. The potentials have no explicit long-range electrostatics. PET-MAD's energies favour large dipoles more than r²SCAN's do, so it probably exaggerates differences between layers. The slab's free faces can set its gap. The melt's height is fixed by an assumed volume for each oxide, which the added thickness mostly repeats.", "note": "This is one small glass. Its step scatters from glass to glass by 0.6 to 1.2 V, depending on the layer, so only the mean of many is a prediction. A state's shares are as the DFT code divides it among the atoms, and another division would give other shares.", "zero_of_the_shifts": "The blank only adds HfO₂ to HfO₂, which should shift nothing, yet its vacuum step lies 0.26 ± 0.05 V from that of the stack with no layer, for an unknown cause. So the zero of these shifts is unsure by about that much, and those from the blank were mostly more negative than the measured ones. This layer's mean shift is negative from the blank and positive from the stack with no layer, so the calculation doesn't show which way it moves a threshold.", "threshold_shift_of_all_cells_V": {"mean": -0.108, "standard_error": 0.071, "cells": 127, "mean_from_the_stack_with_no_layer": 0.156}, "r2SCAN": {"vacuum_step_hafnia_less_silica_eV": 0.867, "slab_gap_eV": 2.868, "highest_filled_state_shares": {"O": 0.96, "Si": 0.0, "Hf": 0.04, "Sc": 0.0, "Al": 0.0}, "lowest_empty_state_shares": {"O": 0.45, "Si": 0.11, "Hf": 0.01, "Sc": 0.38, "Al": 0.04}, "threshold_shift_V": -1.893, "largest_force_left_eV_per_angstrom": 0.048, "dopants": {"Al": {"effective_coordination_number": 3.92, "oxygen_bond_angstrom": 1.76, "share_of_its_oxygens_on_Si": 0.29, "share_of_its_oxygens_on_Hf": 0.57}, "Sc": {"effective_coordination_number": 4.75, "oxygen_bond_angstrom": 2.065, "share_of_its_oxygens_on_Si": 0.41, "share_of_its_oxygens_on_Hf": 0.47}}, "Si_O_Si_bridges": 43, "oxygens_on_one_Si": 10, "O_O_bonds": 0}, "structure_from_the_learned_potentials": {"cell_angstrom": [10.5, 10.5, 29.0], "elements": "O Si O Si O O O O O O Si O Si O O O O Si O Si O O O Si O O Si O O O O Si Si Si O O Si O Si O O O O O O O Si Si Si O Si O Si Si O Si O O O O Si O Si Si O O O O O O Si O O Hf O O O O O O O Hf O O Hf O O Hf Hf Hf Hf O O O O O Hf O O O O O Hf O Hf Hf Hf O Hf O Hf Hf O O O Hf O Hf Hf O O O O Hf O O O O O O Hf O O Hf O O Hf O O Hf Hf O O O Sc Sc O O O O Al O Al Sc O O O Al O O O O Al Sc", "tags": "10001100010110110101101110011001111100011100111000100111100001000000010011211212221112221112221121211221212112211211211221221222211222112112221111111111111111111111", "positions_angstrom": [[1.123, 2.93, 10.549], [8.499, 0.38, 6.582], [6.005, 5.307, 8.174], [9.253, 5.872, 7.117], [4.293, 5.106, 15.823], [7.108, 3.859, 9.91], [2.183, 1.842, 8.363], [8.112, 10.235, 8.025], [0.698, 2.908, 6.443], [3.291, 2.672, 11.915], [9.8, 2.844, 7.29], [9.452, 5.239, 10.369], [0.978, 1.703, 9.479], [5.594, 0.103, 7.556], [2.643, 5.189, 11.359], [6.164, 8.969, 9.468], [1.512, 9.627, 8.032], [6.272, 7.854, 10.649], [10.091, 1.973, 8.626], [9.213, 6.835, 9.974], [4.556, 4.257, 10.062], [7.318, 10.379, 5.57], [6.757, 1.082, 9.861], [4.263, 5.357, 11.225], [6.381, 6.587, 14.846], [7.854, 5.862, 6.285], [1.434, 7.113, 6.268], [8.814, 8.82, 13.194], [2.34, 8.549, 10.062], [1.994, 0.681, 6.002], [9.397, 4.352, 7.656], [10.363, 9.174, 13.652], [7.813, 9.552, 12.224], [2.01, 3.647, 11.703], [7.961, 4.68, 12.331], [0.804, 9.382, 12.313], [5.011, 2.874, 6.367], [5.503, 6.865, 6.067], [4.252, 7.87, 6.075], [7.723, 7.138, 10.575], [0.813, 0.253, 10.2], [8.612, 10.144, 10.895], [9.069, 6.907, 8.381], [4.816, 9.271, 5.359], [10.301, 7.974, 10.397], [5.048, 6.771, 10.853], [7.96, 1.152, 10.942], [2.5, 8.381, 8.423], [2.096, 2.129, 6.758], [8.59, 2.023, 6.56], [0.917, 9.181, 10.701], [5.71, 4.23, 5.786], [5.738, 3.947, 9.051], [8.362, 4.125, 10.888], [8.788, 2.509, 11.103], [7.612, 6.274, 15.973], [1.184, 4.004, 13.085], [1.685, 7.072, 7.887], [0.053, 6.23, 6.149], [9.991, 10.393, 6.276], [1.025, 9.971, 6.502], [4.826, 4.806, 12.691], [6.66, 10.376, 8.738], [6.28, 5.552, 6.573], [3.852, 8.416, 7.542], [5.303, 1.534, 5.485], [3.381, 3.003, 6.333], [5.571, 2.79, 7.912], [1.128, 8.597, 5.673], [2.63, 10.408, 14.539], [5.718, 0.02, 5.933], [2.946, 6.941, 5.582], [8.432, 1.827, 17.812], [6.506, 1.503, 17.283], [6.429, 9.248, 21.821], [7.359, 0.684, 12.536], [1.167, 5.648, 19.951], [6.426, 4.001, 21.822], [10.196, 10.421, 14.655], [8.179, 3.675, 23.633], [8.179, 8.926, 23.634], [4.677, 5.115, 22.116], [6.445, 10.059, 17.866], [10.365, 7.918, 18.425], [9.499, 1.239, 16.039], [9.928, 9.249, 21.818], [1.185, 1.233, 23.581], [8.177, 10.364, 22.108], [2.505, 8.522, 14.959], [4.382, 9.454, 17.95], [1.024, 4.018, 17.682], [9.931, 1.274, 21.627], [4.679, 1.233, 23.58], [2.925, 4.002, 21.823], [2.85, 8.309, 18.957], [8.253, 10.48, 20.0], [4.679, 10.363, 22.109], [4.859, 10.097, 19.873], [1.176, 3.673, 23.641], [7.932, 7.581, 19.543], [5.394, 7.736, 18.849], [6.428, 6.525, 21.631], [2.927, 7.779, 23.213], [8.19, 5.096, 19.966], [2.927, 2.526, 23.208], [9.837, 1.227, 19.409], [9.928, 2.528, 23.209], [3.408, 6.861, 14.171], [1.204, 9.392, 18.334], [1.173, 8.926, 23.635], [1.178, 5.114, 22.116], [9.729, 6.393, 19.52], [6.104, 2.82, 13.65], [2.93, 1.279, 21.621], [0.33, 2.892, 19.076], [3.024, 6.426, 19.549], [4.674, 3.673, 23.637], [6.523, 6.073, 19.294], [6.738, 9.213, 19.643], [9.931, 3.998, 21.822], [8.171, 1.236, 23.578], [4.266, 8.252, 16.199], [1.184, 6.486, 23.585], [1.177, 10.365, 22.108], [10.389, 0.271, 17.568], [2.932, 6.529, 21.628], [2.926, 9.253, 21.826], [9.927, 6.525, 21.631], [8.18, 6.485, 23.586], [0.172, 2.862, 16.102], [3.098, 1.316, 15.871], [6.426, 1.276, 21.622], [4.679, 8.923, 23.634], [6.429, 7.777, 23.213], [9.023, 2.442, 14.132], [5.503, 3.167, 17.623], [9.928, 7.781, 23.21], [4.711, 5.345, 19.947], [10.066, 5.434, 17.732], [6.426, 2.528, 23.206], [8.18, 5.115, 22.113], [4.678, 6.482, 23.59], [2.711, 2.905, 17.093], [0.869, 10.481, 19.964], [0.008, 7.002, 16.435], [2.638, 4.951, 14.496], [2.696, 0.019, 17.468], [8.278, 4.988, 15.134], [6.856, 5.841, 17.325], [7.446, 1.036, 15.526], [4.721, 6.755, 15.422], [8.646, 7.465, 16.057], [7.446, 1.773, 13.965], [10.106, 4.033, 14.514], [4.846, 0.713, 16.352], [1.574, 8.227, 16.615], [2.831, 5.17, 18.002], [4.428, 3.027, 13.156], [1.032, 5.27, 15.557], [0.571, 7.904, 14.353], [6.43, 8.757, 12.025], [3.437, 2.936, 14.566], [4.062, 4.068, 17.25], [6.727, 4.819, 13.752]]}, "structure_after_r2SCAN": {"cell_angstrom": [10.5, 10.5, 29.0], "elements": "O Si O Si O O O O O O Si O Si O O O O Si O Si O O O Si O O Si O O O O Si Si Si O O Si O Si O O O O O O O Si Si Si O Si O Si Si O Si O O O O Si O Si Si O O O O O O Si O O Hf O O O O O O O Hf O O Hf O O Hf Hf Hf Hf O O O O O Hf O O O O O Hf O Hf Hf Hf O Hf O Hf Hf O O O Hf O Hf Hf O O O O Hf O O O O O O Hf O O Hf O O Hf O O Hf Hf O O O Sc Sc O O O O Al O Al Sc O O O Al O O O O Al Sc", "tags": "10001100010110110101101110011001111100011100111000100111100001000000010011211212221112221112221121211221212112211211211221221222211222112112221111111111111111111111", "positions_angstrom": [[1.176, 2.917, 10.578], [8.499, 0.38, 6.582], [6.005, 5.307, 8.174], [9.253, 5.872, 7.117], [4.43, 5.036, 15.93], [7.105, 3.86, 9.915], [2.183, 1.842, 8.363], [8.112, 10.235, 8.025], [0.698, 2.908, 6.443], [3.381, 2.646, 11.906], [9.8, 2.844, 7.29], [9.474, 5.217, 10.34], [0.985, 1.71, 9.496], [5.594, 0.103, 7.556], [2.7, 5.168, 11.399], [6.176, 8.964, 9.471], [1.512, 9.627, 8.032], [6.304, 7.855, 10.668], [10.091, 1.973, 8.626], [9.234, 6.816, 9.979], [4.553, 4.275, 10.041], [7.318, 10.379, 5.57], [6.774, 1.053, 9.886], [4.316, 5.34, 11.258], [6.499, 6.509, 14.918], [7.854, 5.862, 6.285], [1.434, 7.113, 6.268], [8.928, 8.775, 13.2], [2.356, 8.55, 10.052], [1.994, 0.681, 6.002], [9.397, 4.352, 7.656], [10.48, 9.141, 13.693], [7.915, 9.516, 12.252], [2.089, 3.613, 11.748], [8.02, 4.672, 12.328], [0.852, 9.387, 12.305], [5.011, 2.874, 6.367], [5.503, 6.865, 6.067], [4.252, 7.87, 6.075], [7.74, 7.117, 10.555], [0.824, 0.248, 10.188], [8.656, 10.114, 10.885], [9.069, 6.907, 8.381], [4.816, 9.271, 5.359], [10.329, 7.951, 10.393], [5.073, 6.776, 10.876], [7.992, 1.115, 10.966], [2.5, 8.381, 8.423], [2.096, 2.129, 6.758], [8.59, 2.023, 6.56], [0.93, 9.176, 10.708], [5.71, 4.23, 5.786], [5.738, 3.947, 9.051], [8.379, 4.108, 10.886], [8.803, 2.488, 11.069], [7.744, 6.192, 16.029], [1.302, 3.943, 13.145], [1.685, 7.072, 7.887], [0.053, 6.23, 6.149], [9.991, 10.393, 6.276], [1.025, 9.971, 6.502], [4.942, 4.752, 12.671], [6.66, 10.376, 8.738], [6.28, 5.552, 6.573], [3.852, 8.416, 7.542], [5.303, 1.534, 5.485], [3.381, 3.003, 6.333], [5.571, 2.79, 7.912], [1.128, 8.597, 5.673], [2.83, 10.343, 14.565], [5.718, 0.02, 5.933], [2.946, 6.941, 5.582], [8.592, 1.786, 17.878], [6.658, 1.483, 17.38], [6.604, 9.277, 21.92], [7.462, 0.648, 12.57], [1.329, 5.661, 20.061], [6.601, 4.03, 21.921], [10.299, 10.373, 14.702], [8.354, 3.704, 23.732], [8.354, 8.956, 23.733], [4.852, 5.145, 22.215], [6.603, 10.064, 17.971], [10.522, 7.902, 18.483], [9.627, 1.196, 16.125], [10.102, 9.278, 21.916], [1.36, 1.262, 23.68], [8.352, 10.393, 22.206], [2.664, 8.47, 15.016], [4.556, 9.411, 18.042], [1.162, 3.976, 17.754], [10.106, 1.304, 21.725], [4.854, 1.262, 23.679], [3.1, 4.032, 21.922], [3.009, 8.262, 19.002], [8.412, 10.49, 20.086], [4.854, 10.392, 22.207], [5.008, 10.069, 19.95], [1.351, 3.702, 23.74], [8.106, 7.585, 19.645], [5.591, 7.733, 18.898], [6.603, 6.555, 21.73], [3.102, 7.808, 23.311], [8.367, 5.107, 20.052], [3.102, 2.555, 23.307], [10.006, 1.191, 19.502], [10.103, 2.558, 23.308], [3.539, 6.761, 14.26], [1.37, 9.375, 18.399], [1.348, 8.955, 23.734], [1.353, 5.143, 22.214], [9.9, 6.397, 19.624], [6.228, 2.766, 13.634], [3.105, 1.308, 21.719], [0.501, 2.855, 19.152], [3.18, 6.4, 19.658], [4.848, 3.702, 23.735], [6.697, 6.072, 19.392], [6.905, 9.212, 19.756], [10.106, 4.027, 21.92], [8.346, 1.265, 23.677], [4.409, 8.196, 16.26], [1.359, 6.515, 23.683], [1.351, 10.394, 22.206], [10.551, 0.24, 17.626], [3.107, 6.558, 21.727], [3.101, 9.283, 21.925], [10.102, 6.554, 21.73], [8.354, 6.514, 23.685], [0.265, 2.834, 16.171], [3.284, 1.251, 15.912], [6.601, 1.305, 21.721], [4.854, 8.952, 23.733], [6.604, 7.806, 23.312], [9.15, 2.405, 14.137], [5.61, 3.109, 17.761], [10.103, 7.81, 23.309], [4.884, 5.364, 20.041], [10.241, 5.416, 17.83], [6.601, 2.557, 23.305], [8.355, 5.144, 22.212], [4.853, 6.512, 23.689], [2.83, 2.884, 17.058], [1.035, 10.456, 20.034], [0.159, 6.963, 16.526], [2.776, 4.861, 14.612], [2.869, -0.018, 17.505], [8.36, 4.884, 15.184], [7.025, 5.803, 17.408], [7.577, 1.042, 15.598], [4.85, 6.684, 15.517], [8.803, 7.367, 16.045], [7.574, 1.738, 14.023], [10.224, 3.98, 14.587], [5.038, 0.693, 16.368], [1.703, 8.22, 16.653], [2.97, 5.095, 18.13], [4.546, 2.967, 13.14], [1.145, 5.234, 15.616], [0.738, 7.881, 14.348], [6.518, 8.742, 12.038], [3.59, 2.868, 14.563], [4.186, 4.009, 17.366], [6.826, 4.768, 13.796]]}, "run_times": ["melt and quench of 2 cells with the learned potential PET-MAD, 64 runs (164 atoms): 2,060 to 5,225 s each on 4 vCPUs (AMD EPYC, Intel Xeon).", "r²SCAN relaxation, 128 runs (164 atoms): 98 to 963 s each on 16 vCPUs (AMD EPYC, Intel Xeon).", "HSE06 single point, 4 runs (164 atoms): 377 to 1,376 s each on 16 vCPUs (AMD EPYC, Intel Xeon)."]}